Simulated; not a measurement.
{"formula": "PtAg3", "space_group": "Pm-3m", "property": "Raman spectrum", "method": {"name": "harmonic modes at Γ, from force constants by perturbation theory in r²SCAN", "program": "The DFT code, with our own scripts for the modes and their symmetries", "known_error": "In our tests on 8 metals, half of 23 measured Raman lines were met within 2.1%, but three were 13 to 15% off."}, "notes": ["The k-points can move a metal's low modes far: in our tests a denser mesh raised one by half in one metal, and made a large imaginary one real in another.", "The values leave out spin–orbit coupling."], "structure": {"cell": {"a": 4.051}, "sites": [["Pt", "1a", 0, 0, 0], ["Ag", "3c", 0, 0.5, 0.5]], "relaxed_in": "r²SCAN", "starting_structure": "a calculated one from the Materials Project"}, "values": {"lines_allowed_by_symmetry": 0, "strongest_line_cm-1": null, "strongest_line_percent_of_area": null, "strongest_line_efficiency_1e-9_per_cm_per_sr": 0, "total_efficiency_1e-9_per_cm_per_sr": 0, "lines": [], "optical_modes_by_where_symmetry_allows_them": {"infrared": "2T1u", "neither Raman nor infrared": "T2u"}}, "ground_state": {"method": "r²SCAN", "program": "dft", "energy_above_hull_meV_per_atom": 27, "magnetic_order": "none"}, "notes_on_the_results": {"notes": ["There is no first-order Raman line. Weaker scattering by pairs of phonons isn't calculated.", "A separate calculation of its harmonic spectrum, by frozen waves, found no imaginary mode at its own wavevectors."]}, "run_times": {"this_property": ["r²SCAN DFPT Γ-point phonons with their ground state (4 atoms, 3,456 k-points): 3.2 min on 16 vCPUs (AMD EPYC)."]}}